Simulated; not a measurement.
{"formula": "CH3LaO7S", "space_group": "P4_3", "property": "band gap", "method": {"name": "HSE06, without phonons or spin–orbit coupling, but for the values that name the coupling", "program": "dft"}, "structure": {"cell": {"a": 6.938, "c": 11.735}, "sites": [["La", "4a", 0.104, 0.3474, 0], ["H", "4a", -0.0042, 0.8268, 0.9583], ["H", "4a", 0.1768, 0.589, 0.7733], ["H", "4a", 0.3738, 0.5299, 0.8225], ["C", "4a", 0.0829, 0.8363, 0.0361], ["S", "4a", 0.2605, 0.3828, 0.3101], ["O", "4a", 0.0011, 0.8656, 0.3211], ["O", "4a", 0.1348, 0.4685, 0.3971], ["O", "4a", 0.1445, 0.3124, 0.2129], ["O", "4a", 0.1275, 0.6854, 0.0888], ["O", "4a", 0.2161, 0.6369, 0.6096], ["O", "4a", 0.24, 0.5548, 0.8443], ["O", "4a", 0.399, 0.5326, 0.2713]], "relaxed_in": "r²SCAN+rVV10", "starting_structure": "a measured one from the Crystallography Open Database"}, "values": {"band_gap_eV": 6.5, "gap_type": "direct", "valence_top_at": "M", "conduction_bottom_at": "M", "least_direct_gap_eV": 6.5, "band_gap_with_spin_orbit_eV": 6.5}, "ground_state": {"method": "r²SCAN+rVV10", "program": "dft", "energy_above_hull_meV_per_atom": 29, "band_gap_eV": 4.99, "magnetic_order": "none"}, "notes_on_the_results": {"notes": ["Spin–orbit coupling doesn't change the gap in r²SCAN on this structure, and so is taken not to change HSE06's."], "on_the_method": {"known_error": "In our tests on 19 crystals other than halides to which it gave over 6 eV, HSE06 missed the measured gap, mostly an edge of absorption, by 0.65 eV on average, and was usually too narrow."}}, "run_times": {"this_property": ["HSE06 single point with band energies (52 atoms, 8 k-points, bands at 3 k-points): 31 s on 16 vCPUs (AMD EPYC).", "r²SCAN single point (52 atoms, 16 k-points): 23 s on 4 vCPUs (AMD EPYC).", "r²SCAN single point (52 atoms, 64 k-points): 18 s on 16 vCPUs (AMD EPYC).", "r²SCAN single point with band energies, 3 runs (52 atoms, 16 k-points): from 25 s (bands at 18 k-points) to 32 s (bands at 40 k-points) on 16 vCPUs (AMD EPYC), summing to 84 s.", "r²SCAN+SOC single point with band energies (52 atoms, 16 k-points, with a search for the band edges over many further k-points): 2.9 min on 16 vCPUs (AMD EPYC).", "Together these used 83 vCPU-minutes.", "Of these, the runs added for a study of the band edges with spin–orbit coupling (methods run: r²SCAN, r²SCAN+SOC) used 75 vCPU-minutes.", "A calculation may also rest on runs that weren't added for it."]}}